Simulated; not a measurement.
{"formula": "Ag3GaAl2", "space_group": "Pmmn", "property": "optical response and colour of a metal", "method": {"name": "r²SCAN", "program": "dft", "known_error": "In our tests on 21 metals, its reflectance near 633 nm missed the measured one by 4 percentage points in the median, but by 19 to 28 in copper, TiN and AuAl₂, and in an earlier test by 38 in VN."}, "notes": ["The spectrum is that of independent particles, without local fields or spin–orbit coupling. The free electrons' damping isn't calculated, but taken as 0.1 eV. The transitions between bands are smeared by 0.1 eV, and their lifetimes, which would smooth peaks and dips, are left out.", "A reflectance is a flat surface's at normal incidence, and the colour is that of its mirror reflection in daylight. They and ε are means over polarisations. The film is free-standing and has that mean ε, and the sunlight is AM1.5G. The sphere is far smaller than the wavelength, and a value for a range is a mean over photon energy. The dip is the lowest clear local minimum from 390 to 750 nm, and its place is only rough.", "r²SCAN puts the filled d bands of Ag too high, so any transitions from them begin too low, in a true metal by some tenths of an eV.", "The lowest plasmon is taken as the first energy at which ε₁ rises through zero with an ε₂ under 2, or under 5 if that zero is sharp. The strongest peak of energy loss can lie far higher. Over 8 eV ε₁ often grazes zero, so the plasmon can be many eV wide, and another zero could have counted. Its energy hasn't been tested against measurement."], "values": {"unscreened_plasma_energy_of_free_electrons_eV": 5.85, "least_unscreened_plasma_energy_over_polarisations_eV": 5.34, "polarisation_of_plasmon_and_onset": "along a", "lowest_plasmon_eV": 10.82, "interband_onset_eV": null, "reflectance_percent": {"450 nm": 75, "550 nm": 73, "633 nm": 70, "650 nm": 70}, "permittivity_at_633_nm": {"ε1": -18, "ε2": 32}, "dip_in_reflectance": {"wavelength_nm": 670, "reflectance_percent": 70}, "interband_ε2": {"0.5 eV": 95, "0.75 eV": 57, "1 eV": 49, "1.25 eV": 51, "1.5 eV": 42, "2 eV": 31, "3 eV": 13, "5 eV": 3.3}, "plasmonic_quality_−ε1/ε2_at_633_nm": 0.57, "colour_CIELAB": {"L*": 88, "a*": -1, "b*": -2, "C*": 2}, "sunlight_absorbed_by_an_opaque_piece_percent": 26, "daylight_through_a_10_nm_film_percent": 14, "width_of_hyperbolic_range_eV": 0.0, "absorption_of_a_small_sphere_in_water_um2_per_um3": {"400 to 700 nm": 8.2, "700 to 1350 nm": 3.1}, "mean_interband_ε2_from_800_to_2500_nm": 55}, "structure": {"origin_choice": 2, "cell": {"a": 4.74, "b": 8.713, "c": 4.796}, "sites": [["Ag", "2a", 0.25, 0.25, 0.0918], ["Ag", "4e", 0.25, 0.5796, 0.1076], ["Ga", "2b", 0.25, 0.75, 0.5985], ["Al", "4e", 0.25, 0.0852, 0.5925]], "relaxed_in": "r²SCAN", "starting_structure": "a calculated one from the Alexandria database"}, "ground_state": {"method": "r²SCAN", "program": "dft", "energy_above_hull_meV_per_atom": 25, "magnetic_order": "none"}, "notes_on_the_results": {"notes": ["The free electrons' plasma energy is 5.85 eV (6.4 along a, 5.8 along b and 5.3 along c). The plasmon is given for light polarised along a, where the crystal conducts best. With the transitions between bands, the lowest plasmon lies at 10.82 eV, where that polarisation's ε₁ rises through zero and ε₂, with the free electrons' part, is 1.4.", "For light polarised along a, the ε₂ of the transitions between bands is already over 1 at 0.3 eV, the lowest energy that is looked at, so no onset is given. A clear window, in which it stays under 1 just above the plasmon, is looked for only where the plasmon lies under 5 eV.", "At 633 nm, by axis, ε is −28 + 26i along a, −27 + 46i along b and 0.80 + 23i along c. Depending on the polarisation, it reflects 79% along a, 76% along b and 55% along c, a contrast of 24 points.", "The absorption of a small sphere of it in water has no strong, clear peak between 0.5 and 5 eV, but rises to 182 μm² per μm³ by 5 eV. The sphere's plasmon needs ε₁ near −3.5 and a small ε₂.", "From 1.91 eV to 2.32 eV, ε₁ is negative for one polarisation and positive for another. But to count as hyperbolic it has to be larger in size than ε₂ in both, and no such range is 0.05 eV wide. Within that stretch it comes nearest at 2.08 eV, where ε is −27 + 23i along a, −33 + 38i along b and 1.6 + 25i along c."]}, "run_times": {"this_property": ["r²SCAN single point with independent-particle optics (12 atoms, 294 k-points, 147-point k-mesh for the optics, 138 bands, k·p interpolation between the k-points): 2.1 min on 4 vCPUs (AMD EPYC)."]}}